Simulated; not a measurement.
{"formula": "Ti4V2In5", "space_group": "P2/m", "property": "magnetic ground state among collinear orders", "method": {"name": "r²SCAN", "program": "dft", "known_error": "On metals with no moment on V to Ni or in an f shell in our tests, it told rightly whether a magnet has a net moment or is an antiferromagnet in 4 of 7, gave moments to 7 of 18 that have no magnetic order, and made weak magnets' moments several times too large. Its competing phases and elements may have used any of our builds. Put on one zero, their energies agreed within 0.13 meV per atom in nine of ten, but about one magnetic run in fifty ended in another state."}, "notes": ["The moments are spins alone, and a site's is that within a sphere whose radius is about 0.4 of its atom's shortest bond.", "A label such as Ti1 counts that element's sites, in the structure's order."], "caution": "Some of these results are doubtful; see the notes after them.", "structure": {"cell": {"a": 7.541, "b": 3.114, "c": 8.911, "beta": 97.82}, "sites": [["Ti", "2m", 0.2622, 0, 0.5753], ["Ti", "2m", 0.3137, 0, 0.1649], ["V", "2n", 0.44, 0.5, 0.3936], ["In", "1b", 0, 0.5, 0], ["In", "2n", 0.0502, 0.5, 0.3323], ["In", "2n", 0.3499, 0.5, 0.8648]], "relaxed_in": "r²SCAN", "starting_structure": "a calculated one from the Alexandria database"}, "values": {"magnetic_order": "antiferromagnetic", "kind_of_order_is_decided_in_this_method": false, "net_moment_μB_per_formula_unit": 0.0, "site_moments_μB": {"Ti1": [0.39, -0.39], "Ti2": [0.44, -0.44]}, "list_of_orders": [{"order": "the ground state's order (spins opposed in all of the Ti1–Ti1 pairs at 3.11 Å and all of the Ti2–Ti2 pairs at 4.32 Å)", "energy_meV_per_magnetic_atom": -2.6}, {"order": "spins opposed in all of the Ti1–Ti1 pairs at 3.11 Å and none of the Ti2–Ti2 pairs at 4.32 Å (0.3 μB on Ti)", "energy_meV_per_magnetic_atom": -1.2}, {"order": "spins opposed in all of the V–V pairs at 1.99 Å, all of the Ti2–Ti2 pairs at 4.32 Å and all of the V–V pairs at 7.13 Å (0.2 μB on only half of the Ti and 0.3 μB on V)", "energy_meV_per_magnetic_atom": -1.2}, {"order": "no moments", "energy_meV_per_magnetic_atom": 0}]}, "ground_state": {"method": "r²SCAN", "program": "dft", "energy_above_hull_meV_per_atom": 71}, "notes_on_the_results": {"notes": ["By their coarse meshes of k-points, the list's energies can be several meV off.", "The magnetic order is undecided, since the lowest states are too close to rank with confidence. The values are for one of them. Spins are opposed in all of the Ti1–Ti1 pairs at 3.11 Å and in all of the Ti2–Ti2 pairs at 3.11 Å. Only some starts reach its moments, and DFT often gives such a metal moments that the real one lacks, so this one's may not be real.", "This is the lowest state found from 21 collinear starts. The list's distances and energies, per Ti, are from rougher runs with fewer k-points, on the structure relaxed from parallel spins. With the two compared states relaxed and with the full k-points, this state lies 2.8 meV per Ti below the state without moments. The list leaves out further states, from −0.7 up."]}}